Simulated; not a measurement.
{"formula": "Sb2S3", "space_group": "Pnma", "property": "point defect", "of": {"defect": "Cr on Sb's site", "site": ["Sb", "4c", 0.3526, 0.25, 0.965]}, "method": {"name": "HSE06 supercell at one k-point, with the atoms relaxed from where r²SCAN+rVV10 left them after a search in PBEsol, and corrected for its size, with r²SCAN+rVV10's changes of energy in a larger supercell of 120 atoms", "program": "VASP 6.6.1, with our DFT code for the band gap and the permittivities, and pydefect 0.10.1 for the correction", "known_error": "Twelve levels of V to Ni in five semiconductors, none an oxide or halide, lay 0.2 eV too near the valence band on average and up to 0.75; those tests had no larger supercell and no relaxation in the hybrid."}, "notes": ["Only the nearest neighbours are listed, so longer bonds may be left out. An element's sites are numbered in the order in which the structure lists them.", "The remaining notes are on the crystal's structure and ground state.", "The gap in r²SCAN+rVV10 is typically 20 to 30% too narrow, by our tests."], "caution": "Some of these results are doubtful; see the notes after them.", "structure": {"cell": {"a": 11.479, "b": 3.842, "c": 11.215}, "sites": [["Sb", "4c", 0.0289, 0.25, 0.1732], ["Sb", "4c", 0.3526, 0.25, 0.965], ["S", "4c", 0.0496, 0.25, 0.6223], ["S", "4c", 0.2045, 0.25, 0.3091], ["S", "4c", 0.376, 0.25, 0.5608]], "relaxed_in": "r²SCAN+rVV10", "starting_structure": "a calculated one from the Materials Project"}, "values": {"host_band_gap_eV": 1.83, "stable_charges": null, "transition_levels": [{"charges": "+1/0", "above_valence_band_eV": null, "below_conduction_band_eV": null}, {"charges": "0/-1", "above_valence_band_eV": 1.09, "below_conduction_band_eV": 0.74}], "capture_of_a_carrier": {"charge_before": -1, "captures": "hole", "zero_phonon_line_eV": 1.09, "relaxation_energy_eV": 0.62, "mean_phonon_energy_meV": 28, "huang_rhys_factor": 22.2, "classical_barrier_to_nonradiative_capture_eV": 0.09, "emission_peak_if_radiative_eV": 0.47, "emission_width_at_300_K_eV": 0.44}}, "ground_state": {"method": "r²SCAN+rVV10", "program": "our DFT code", "energy_above_hull_meV_per_atom": 0, "magnetic_order": "none"}, "notes_on_the_results": {"notes": ["Charges from +3 to −1 were calculated, in a supercell of 60 atoms whose images lie 11.2 Å apart. There, at one mean-value k-point, away from Γ, VASP relaxed 73 defect structures with PBEsol, and then, with r²SCAN+rVV10, the best at each charge that the defect held. A relaxation stops, often at its first step in the second functional, once it is predicted to gain under 4 meV more in the first or 8 meV in the second, and that gain is counted. One that runs out of steps may have up to 50 meV left. The size correction (after Kumagai and Oba) uses a static permittivity of 11 to 123 by axis. Each of two sites of Sb had its own search through the charges. The numbers here are for the site Sb2, on which the defect costs least in r²SCAN+rVV10, to within 0.05 eV, at a charge of 0.", "VASP then relaxed the perfect cell and five of the defect's structures in HSE06, on the same lattice but without dispersion forces. The perfect cell's atoms moved by up to 0.04 Å, which gained 0.25 eV, and the defect's structures were given the same moves beforehand. The valence-band top is the perfect cell's highest level, moved by r²SCAN's step from its k-point to the true top. The gap of 1.83 eV is HSE06's by our DFT code on r²SCAN's structure, plus the 0.01 eV by which relaxing widened it at the cell's k-point. These values leave out spin–orbit coupling, which narrows the ground state's gap by 0.05 eV.", "A carrier is widely spread in the hybrid. In so small a cell its exchange with itself and the size correction then make its level too deep, so that isn't settled.", "With r²SCAN+rVV10, VASP also relaxed the states that are stable or nearly so in a larger supercell, of 120 atoms whose images lie 16.0 Å apart, and corrected them likewise. That changed their energies by −0.08 eV at +3, −0.02 eV at +2, −0.06 eV at +1, −0.04 eV at 0 and 0.00 eV at −1. HSE06 wasn't run in that cell, and its energies at those charges are given the same changes.", "As the Fermi level rises through the gap, the defect's charge seems to go from +1 to 0, then −1. (+1/0) isn't settled, and came out 0.03 eV above the valence-band top and 1.81 eV below the conduction-band bottom. (0/−1) lies 1.09 eV above the valence-band top and 0.74 eV below the conduction-band bottom.", "Counting from the valence-band top, the study from r²SCAN+rVV10's energies, in HSE06's gap of 1.82 eV on r²SCAN's structure, has (0/−1) at 1.37 eV.", "At a charge of +1, with two unpaired electrons and 75% of the atoms' spin on one Cr, it has 5 S at 2.26 to 2.46 Å, where Sb had 5 S at 2.42 to 2.82 Å, and lies 0.5 Å off the site. At a charge of 0, with three unpaired electrons and 89% of the atoms' spin on one Cr, it has 5 S at 2.29 to 2.44 Å, where Sb had 5 S at 2.42 to 2.82 Å, and lies 0.4 Å off the site. At a charge of −1, with four unpaired electrons and 94% of the atoms' spin on one Cr, it has 5 S at 2.48 to 2.57 Å, where Sb had 5 S at 2.42 to 2.82 Å, and lies 0.3 Å off the site.", "In HSE06 some of the charge is in a band at a charge of +2, so that state is left out.", "The defect's own relaxation in HSE06 gained 0.04 eV at +3, 0.05 eV at +1, 0.04 eV at 0 and 0.07 eV at −1. At a charge of +1 a carrier has a wide orbital, which in so small a cell gains up to 0.09 eV too much by exchange with itself, so it may be bound that much less.", "At a charge of −1 the defect can capture a hole from the valence-band top, which frees 1.09 eV. The atoms then move, by 3.9 amu^½ Å in mass-weighted distance, and give 0.62 eV to phonons, so the emission peaks at 0.47 eV. Of that relaxation, 0.15 eV is the correction for the cell's size, mostly for the ions' polarisation beyond it. The motion and its forces are only those within the cell. By the forces that set off that motion, the phonons' mean energy is 28 meV, and so the Huang–Rhys factor is 22. That makes the band 0.31 eV wide at half its height in the cold, and 0.44 eV at 300 K. The two states' parabolas cross 0.09 eV up, which is the classical barrier to capture without light. Any error in HSE06's gap passes into these energies. Stiff modes rule the phonons' mean energy, so the Huang–Rhys factor is a lower bound. This isn't the light of a transition within Cr's own d or f shells, which wasn't calculated. In our one test, HSE06 put the emission of C in GaN 0.6 eV too low.", "Where Cr has a partly filled d or f shell, its levels are less sure, since its starting structures and spins are r²SCAN's, and a hybrid too can misplace such a shell. Not every starting structure settled in the search for a distortion that traps an electron at a charge of +3, so a lower state at a charge of +2 may have been missed.", "The levels on the other site are only for information, and are from r²SCAN+rVV10's energies in the first supercell, counted from HSE06's valence-band top. On Sb1 it costs 0.33 eV more in mid-gap, and has (+3/0) at 0.06 eV; (0/−1) at 1.38 eV; (−1/−3) at 1.50 eV.", "These further numbers aren't settled. A state at a charge of +2 isn't counted, since some of the charge is in a band. If it is counted, then by HSE06's own states, at +3, +2, +1, 0 and −1, (+2/0) lies 0.03 eV above the valence-band top. The energy of so spread a hole depends on the cell. At its one k-point, the perfect crystal's highest filled level lies 0.17 eV below the valence-band top, and the hole gains up to 0.09 eV by exchange with itself.", "The remaining notes are on the crystal's structure and ground state.", "The crystal's relaxation began in space group Pmn2_1 with 20 atoms in the primitive cell, and ended within 0.03 Å of the higher symmetry of space group Pnma.", "Only estimates put some other structures of this formula higher, so one may still be lower. They rest partly on a stored DFT result in ABINIT's r²SCAN, shifted by a fit to the scale of our DFT code's r²SCAN+rVV10, and partly on a structure that a learned potential relaxed, and DFT didn't."]}, "run_times": {"this_property": ["Our DFT code, r²SCAN single point, 2 runs (20 atoms): 13 s (20 k-points) and 20 s (90 k-points) on 4 vCPUs (AMD EPYC).", "Our DFT code, r²SCAN single point with band energies (20 atoms, 20 k-points, bands at 59 k-points): 11 s on 16 vCPUs (AMD EPYC).", "Our DFT code, r²SCAN single point with band energies, 5 runs (20 atoms): from 13 s (20 k-points, bands at 4 k-points) to 18 s (48 k-points, bands at 4 k-points) on 4 vCPUs (AMD EPYC), summing to 80 s.", "Our DFT code, HSE06 single point with band energies (20 atoms, 32 k-points, bands at 2 k-points): 1.9 min on 32 vCPUs (AMD EPYC).", "Our DFT code, r²SCAN DFPT Γ-point phonons, permittivity and Born charges with their ground state (20 atoms, 32 k-points, 32-point k-mesh for the density and further k-points of its own for the field's response): 2.4 min on 16 vCPUs (AMD EPYC).", "Our DFT code, r²SCAN DFPT Γ-point phonons with their ground state (20 atoms, 126 k-points): 2.1 min on 16 vCPUs (AMD EPYC).", "pydefect, finite-size charge corrections, 96 runs: 2 to 8 s each on 4 vCPUs, summing to 5.2 min.", "Its runs, timed or not, include those on the perfect crystal, and the semilocal search for the defect's structures."]}}